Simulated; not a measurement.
{"formula": "CaRhSn", "space_group": "P-62m", "property": "electric field gradients and quadrupole couplings", "method": {"name": "r²SCAN", "program": "dft", "known_error": "In our tests on 74 crystals, 83 quadrupole couplings of various elements lay typically 10% from the measured ones, and within 25% four times in five, though small ones can be far off."}, "notes": ["The gradients are for atoms at rest. Vzz is the tensor's principal value of largest size. A coupling is the size of eQVzz/h, for the isotope's tabulated quadrupole moment Q (Stone, IAEA, INDC(NDS)-0833, 2021). A site's number counts its element's sites in the structure's order.", "Spin–orbit coupling is left out, which can move the gradients at and beside Sn. In our tests it moved some heavy elements' by next to nothing, and Bi's in Bi₂Se₃ by over half."], "caution": "Some of these results are doubtful; see the notes after them.", "structure": {"cell": {"a": 7.187, "c": 4.309}, "sites": [["Ca", "3f", 0.411, 0, 0], ["Rh", "1a", 0, 0, 0], ["Rh", "2d", "1/3", "2/3", 0.5], ["Sn", "3g", 0.7484, 0, 0.5]], "relaxed_in": "r²SCAN", "starting_structure": "a calculated one from the Alexandria database"}, "values": {"sites": {"Ca": {"Vzz_1e21_V_per_m2": -1.13, "asymmetry": 0.51, "Vzz_axis": "along c", "isotope": "43Ca", "quadrupole_coupling_size_MHz": 1.12, "highest_NQR_line_MHz": 0.233}, "Rh1": {"Vzz_1e21_V_per_m2": -2.54, "asymmetry": 0.0}, "Rh2": {"Vzz_1e21_V_per_m2": 4.58, "asymmetry": 0.0}, "Sn": {"Vzz_1e21_V_per_m2": -8.23, "asymmetry": 0.02}}}, "ground_state": {"method": "r²SCAN", "program": "dft", "energy_above_hull_meV_per_atom": 72, "magnetic_order": "none"}, "notes_on_the_results": {"notes": ["At Rh1, Rh2 and Sn, a coarser mesh of k-points may change the gradient by up to a quarter, or by 0.04 × 10²¹ V/m² where it is small.", "The remaining notes are on the crystal's structure and ground state.", "The crystal lies 72 meV per atom above another structure of this formula, one from OQMD in space group Pnma."]}, "run_times": {"this_property": ["r²SCAN single point with electric field gradients (9 atoms, 2,736 k-points): 29 s on 16 vCPUs (Intel Xeon).", "r²SCAN single point with electric field gradients (9 atoms, 1,215 k-points): 43 s on 4 vCPUs (Intel Xeon).", "Together these used 11 vCPU-minutes."]}}